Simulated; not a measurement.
{"formula": "Ba6PSe2I3", "space_group": "C2/m", "property": "orbital make-up of the electronic states", "method": {"name": "r²SCAN+rVV10, with Löwdin's projections of the states", "program": "our DFT code", "known_error": "In our tests on 61 crystals, our DFT code and VASP agreed within 0.05 eV on a centre and 1 point on a share nine times in ten, but another choice of orbitals often changes a share by 10 to 60% of itself, and typically moves a centre by 0.1 eV, or by 0.3 for an early metal's d and 0.7 for a metal's p."}, "notes": ["Our DFT code projects the states on free atoms' orbitals, made orthogonal by Löwdin's method, and our own script averages over energy, so counts and shares are approximate.", "A shell's centre is the mean energy of the middle 80% of its filled states, over all its element's atoms, and its marks are the means around their 10% and 90% points. Its count includes its share of the bonds, so a formally empty shell has one too.", "Energies are from the Fermi level, and states are counted down to −17 eV. A shell may have gaps between its marks, so its centre is a mean and needn't be a level. Weight in a distant band can pull a mark far out, and the centre too.", "Densities of states are of both spins, and are converged to about 5%, except beside narrow peaks and in dips. Those at the Fermi level are averaged over about 0.1 eV, so beside a steep edge they take in its tail.", "The rest of the states lies in shells that aren't named, such as most elements' outer s, or in no orbital, as between the atoms. Most metals' empty p shells aren't projected on, so their neighbours' counts and shares take in part of that weight.", "The empty d shell of Ba is projected on for the shares, and not for the counts.", "The d shell of Ba is wide enough to take in part of the neighbours' states, so its weight at the Fermi level can be too high.", "These states are calculated without spin–orbit coupling, which would split Ba 5p, I 5p and Se 4p."], "values": {"filled_shells": {"Ba 5p": {"electrons_per_atom": 6.0, "centre_eV": -14.81, "lower_mark_eV": -15.4, "upper_mark_eV": -14.2}, "P 3p": {"electrons_per_atom": 5.0, "centre_eV": -2.31, "lower_mark_eV": -2.8, "upper_mark_eV": -2.3}, "Se 4p": {"electrons_per_atom": 5.4, "centre_eV": -3.85, "lower_mark_eV": -4.3, "upper_mark_eV": -3.7}, "I 5p": {"electrons_per_atom": 5.7, "centre_eV": -5.51, "lower_mark_eV": -5.9, "upper_mark_eV": -5.1}}, "states_at_the_fermi_level_per_eV_per_atom": 0.4, "mean_states_per_eV_per_atom_in_ranges_from_the_fermi_level": {"−1.5 to 0 eV": 0.11, "−0.3 to 0 eV": 0.32, "0 to 0.3 eV": 0.49, "0 to 1.5 eV": 0.66}, "shares_at_the_fermi_level_percent": {"Ba 5d": 91, "I 5p": 2, "Se 4p": 1, "P 3p": 1, "the rest": 5}, "states_at_the_fermi_level_per_eV_per_atom_of_its_element": {"Ba 5d": 0.72, "P 3p": 0.042, "Se 4p": 0.029, "I 5p": 0.032}}, "structure": {"cell": {"a": 8.179, "b": 14.155, "c": 8.502, "beta": 108.67}, "sites": [["Ba", "4i", 0.253, 0, 0.786], ["Ba", "8j", 0.2329, 0.1623, 0.2122], ["P", "2a", 0, 0, 0], ["Se", "4g", 0, 0.3337, 0], ["I", "2d", 0, 0.5, 0.5], ["I", "4h", 0, 0.1694, 0.5]], "relaxed_in": "r²SCAN+rVV10", "starting_structure": "a calculated one from the Alexandria database"}, "ground_state": {"method": "r²SCAN+rVV10", "program": "our DFT code", "energy_above_hull_meV_per_atom": 0, "magnetic_order": "none"}, "notes_on_the_results": {"notes": ["Within 1.5 eV of the Fermi level the density of states, per eV and atom and averaged over about 0.1 eV, is highest (0.91) at the upper end of that range. Unaveraged, it is under 0.002, as in a gap or a very light band, from about −2.19 to −0.79 eV."]}, "run_times": {"this_property": ["Our DFT code, r²SCAN+rVV10 single point with density of states, 2 runs (12 atoms, 180 k-points, 800-point k-mesh for the density of states): 2.1 to 2.8 min each on 16 vCPUs (Intel Xeon).", "Of these, the runs added for the analysis of the shells (methods run: r²SCAN+rVV10) used 33 vCPU-minutes.", "Of these, the runs added for the analysis of the Fermi level (methods run: r²SCAN+rVV10) used 45 vCPU-minutes.", "A calculation may also rest on runs that weren't added for it."]}}